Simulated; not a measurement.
{"material": "amorphous Si₈₆Y₁₄ oxide", "family": "silicate glasses and oxynitrides", "design": {"base": "Si", "second": "Y", "second_percent": 14, "third": null, "third_percent": 0, "fourth": null, "fourth_percent": 0, "nitrogen": 0}, "nominal_atomic_percent": {"O": 65.87, "Si": 29.35, "Y": 4.78}, "method": "One cell of this glass, which learned potentials quenched from the melt and DFT then relaxed. One cell's values scatter about the glass's. Springs kept the hot anions from pairing. So fast a quench leaves more disorder than a real glass has, and the composition may really crystallise or unmix. VASP then calculated the cells in r²SCAN+rVV10 at one k-point, without spin. A cell counts as relaxed if no force is over 0.15 eV/Å. A learned potential proposes how the ions follow a strain or a field, and directions in which it slides are pinned. That can leave one cell's modulus a fifth too high. The moduli are Voigt's averages, an upper bound. Neighbours are counted within 1.32 times the cation's usual distance to its three nearest anions, and their means are over the cations. The mean bond length averages each kind of bond's median. The formation energy is from the elements' crystals and molecules, whose runs had their own cutoff and k-meshes, with no correction. The electrons' responses are plain r²SCAN's. The spectrum is of independent electrons on a finer mesh, with the empty bands raised by HSE06's shift. Tauc's line is fitted where α is 30,000 to 200,000 per cm, and no gap is given where it ends well below the cells' lowest transitions. The index is at 633 nm, from ε∞ in a finite field, with that spectrum's dispersion.", "check_against_measurements": {"summary": "Against measurements on dense films and bulk glasses of oxides and oxynitrides, this method's mean error, and its root-mean-square error in a change, were: density 1% low and 5% (45 cases); Young's modulus 18% low and 21% (29 cases); index 1% high and 3% (34 cases); dielectric constant κ 3% low and 37% (76 cases); Tauc gap 13% low and 23% (31 cases, and 1 with no value). Over amorphous materials of all sorts, they were 1% high and 2% for 50 bond lengths, and 1% high and 13% for 53 coordination numbers. No formation energy or thermal conductivity was compared.", "properties": {"density": {"bar": "met", "least_change_taken_as_resolved": "12%"}, "Young's modulus": {"bar": "missed, with an error in a change of 21% (23% among films), against a bar of 11% and 64% for predicting no change", "least_change_taken_as_resolved": "26%"}, "refractive index": {"bar": "missed, with an error in a change of 4.1% among films, against a bar of 3.5% and 19% for predicting no change", "least_change_taken_as_resolved": "7%"}, "dielectric constant κ": {"bar": "missed, with an error in a change of 37% (45% among films), against a bar of 15% and 90% for predicting no change", "least_change_taken_as_resolved": "57%"}, "Tauc gap": {"bar": "missed, with an error in a change of 23%, against a bar of 9% and 39% for predicting no change", "least_change_taken_as_resolved": "26%"}, "mean bond length": {"bar": "missed, with an error in a change of 2.7% among films, against a bar of 2% and 22% for predicting no change", "least_change_taken_as_resolved": "4%"}, "mean coordination number": {"bar": "missed, with an error in a change of 13% (15% among films), against a bar of 10% and 69% for predicting no change", "least_change_taken_as_resolved": "17%"}}}, "atoms_in_the_cell": {"O": 64, "Si": 29, "Y": 4}, "density_g_per_cm3": 2.74, "youngs_modulus_gpa": 81.328, "mean_coordination": 4.212, "mean_bond_length_angstrom": 1.727, "formation_energy_ev_per_atom": -3.068, "bulk_modulus_gpa": 49.122, "shear_modulus_gpa": 33.221, "failures": [], "structure_from_the_learned_potential": {"cubic_cell_side_angstrom": 10.992, "positions_angstrom": {"O": [[9.619, 3.899, 5.523], [0.578, 2.28, 0.396], [10.921, 4.66, 7.722], [10.859, 9.685, 7.348], [1.0, 6.653, 1.478], [7.533, 4.105, 2.303], [4.256, 7.449, 4.555], [2.758, 6.538, 6.478], [3.927, 0.874, 2.834], [1.06, 10.873, 4.939], [0.246, 8.32, 5.029], [2.95, 3.942, 6.98], [7.068, 7.536, 9.866], [8.556, 7.103, 4.035], [6.562, 0.882, 3.451], [4.993, 5.303, 0.098], [1.505, 0.287, 1.745], [6.282, 3.054, 10.756], [8.887, 3.2, 0.368], [5.269, 3.128, 3.119], [5.753, 9.826, 10.217], [3.513, 4.937, 4.561], [7.065, 9.409, 8.092], [0.492, 2.259, 6.429], [9.176, 7.814, 6.528], [5.315, 10.504, 6.464], [9.999, 5.013, 2.18], [2.678, 9.141, 5.674], [9.19, 6.242, 8.914], [7.15, 3.593, 4.883], [2.142, 2.722, 9.255], [6.792, 5.12, 9.225], [4.545, 3.737, 8.981], [0.293, 8.909, 10.061], [1.064, 4.722, 5.412], [0.437, 5.577, 10.07], [5.893, 5.612, 3.672], [6.804, 8.351, 5.669], [9.37, 10.124, 5.134], [8.257, 5.745, 0.361], [8.361, 10.199, 2.266], [2.788, 6.756, 10.82], [4.723, 8.16, 7.13], [8.094, 1.697, 9.358], [6.238, 1.724, 7.543], [0.555, 7.265, 8.064], [10.184, 8.609, 1.533], [8.372, 9.607, 10.608], [3.758, 6.168, 2.248], [4.734, 1.662, 5.219], [10.425, 1.63, 2.84], [3.517, 10.209, 0.713], [5.825, 10.077, 1.835], [7.318, 1.081, 0.875], [1.791, 8.872, 3.071], [3.688, 1.5, 7.543], [2.19, 4.32, 0.471], [4.87, 7.921, 0.745], [3.187, 1.889, 0.513], [7.652, 5.808, 6.158], [2.121, 9.657, 8.36], [10.216, 0.097, 0.626], [8.755, 1.238, 6.742], [7.944, 3.595, 7.477]], "Si": [[1.497, 5.773, 0.254], [10.079, 9.038, 6.019], [0.746, 8.833, 8.546], [7.134, 9.123, 9.69], [5.653, 4.311, 10.004], [1.469, 9.34, 4.537], [5.117, 1.622, 3.654], [3.613, 7.832, 6.002], [4.145, 6.497, 0.719], [5.006, 9.5, 0.603], [5.089, 1.08, 6.679], [9.278, 9.81, 0.964], [8.764, 4.527, 1.337], [7.88, 6.15, 9.842], [0.081, 1.169, 1.485], [0.05, 3.823, 6.341], [7.846, 1.991, 7.77], [7.688, 2.252, 10.824], [3.357, 3.015, 8.214], [8.014, 7.263, 5.511], [8.09, 4.27, 6.031], [6.04, 9.1, 6.869], [4.352, 6.061, 3.74], [1.996, 2.826, 10.892], [2.578, 5.05, 5.864], [6.5, 4.128, 3.491], [10.758, 5.977, 8.657], [3.072, 0.616, 1.499], [7.046, 0.097, 2.116]], "Y": [[1.695, 0.246, 6.991], [1.364, 8.819, 0.913], [10.407, 6.955, 3.027], [9.977, 1.143, 4.934]]}}, "structure_relaxed_by_dft": {"cubic_cell_side_angstrom": 10.996, "positions_angstrom": {"O": [[9.614, 3.939, 5.529], [0.577, 2.274, 0.389], [10.93, 4.661, 7.733], [10.869, 9.675, 7.342], [1.008, 6.662, 1.487], [7.539, 4.092, 2.308], [4.26, 7.453, 4.567], [2.764, 6.538, 6.492], [3.92, 0.874, 2.839], [1.06, 10.878, 4.951], [0.261, 8.326, 5.016], [2.948, 3.937, 6.968], [7.073, 7.543, 9.881], [8.556, 7.085, 4.036], [6.557, 0.885, 3.456], [5.005, 5.31, 0.092], [1.5, 0.298, 1.755], [6.28, 3.052, 10.736], [8.883, 3.186, 0.358], [5.264, 3.13, 3.118], [5.751, 9.84, 10.217], [3.509, 4.944, 4.555], [7.073, 9.416, 8.099], [0.489, 2.275, 6.416], [9.187, 7.81, 6.516], [5.312, 10.508, 6.469], [10.009, 4.988, 2.168], [2.684, 9.143, 5.694], [9.202, 6.255, 8.927], [7.142, 3.595, 4.89], [2.142, 2.742, 9.256], [6.8, 5.128, 9.217], [4.546, 3.759, 8.967], [0.298, 8.905, 10.069], [1.057, 4.744, 5.411], [0.443, 5.581, 10.083], [5.899, 5.615, 3.674], [6.81, 8.358, 5.678], [9.375, 10.122, 5.125], [8.252, 5.733, 0.363], [8.365, 10.212, 2.272], [2.793, 6.753, 10.819], [4.73, 8.161, 7.152], [8.092, 1.674, 9.356], [6.243, 1.723, 7.538], [0.564, 7.266, 8.068], [10.188, 8.603, 1.549], [8.37, 9.611, 10.623], [3.768, 6.176, 2.246], [4.724, 1.663, 5.223], [10.409, 1.632, 2.835], [3.512, 10.214, 0.717], [5.824, 10.076, 1.836], [7.303, 1.078, 0.874], [1.844, 8.904, 3.072], [3.692, 1.505, 7.553], [2.19, 4.319, 0.485], [4.876, 7.928, 0.738], [3.188, 1.883, 0.504], [7.639, 5.815, 6.171], [2.119, 9.68, 8.368], [10.227, 0.084, 0.63], [8.766, 1.23, 6.738], [7.948, 3.586, 7.481]], "Si": [[1.504, 5.776, 0.262], [10.092, 9.034, 6.009], [0.75, 8.835, 8.551], [7.134, 9.131, 9.697], [5.656, 4.32, 9.995], [1.491, 9.349, 4.541], [5.11, 1.624, 3.656], [3.62, 7.833, 6.018], [4.153, 6.503, 0.713], [5.001, 9.507, 0.602], [5.087, 1.082, 6.683], [9.281, 9.806, 0.973], [8.763, 4.508, 1.33], [7.885, 6.155, 9.847], [0.078, 1.17, 1.484], [0.044, 3.84, 6.34], [7.852, 1.98, 7.769], [7.68, 2.24, 10.817], [3.358, 3.025, 8.212], [8.011, 7.262, 5.513], [8.079, 4.275, 6.039], [6.043, 9.108, 6.877], [4.357, 6.068, 3.74], [1.997, 2.829, 10.895], [2.578, 5.056, 5.863], [6.498, 4.127, 3.492], [10.77, 5.979, 8.668], [3.069, 0.617, 1.501], [7.042, 0.097, 2.12]], "Y": [[1.693, 0.258, 7.003], [1.362, 8.832, 0.93], [10.4, 6.917, 3.022], [9.985, 1.133, 4.925]]}}, "run_times": ["melt and quench on the learned potential PET-MAD-S 1.6 (with VASP's single points, to correct its pressure), 6 runs (97 to 102 atoms): 2,864 to 11,192 s each on 4 vCPUs (AMD EPYC, Intel Xeon).", "r²SCAN+rVV10 relaxation in VASP, 6 runs (97 to 102 atoms): 218 to 645 s each on 16 vCPUs (AMD EPYC, Intel Xeon).", "r²SCAN response to a field in VASP, 4 runs (97 to 102 atoms): 1,168 to 2,360 s each on 16 vCPUs (AMD EPYC).", "r²SCAN+rVV10 force constants in VASP, 4 runs (97 to 102 atoms): 379 to 836 s each on 16 vCPUs (AMD EPYC, Intel Xeon).", "r²SCAN+rVV10 elastic constants in VASP, 4 runs (97 to 102 atoms): 851 to 1,527 s each on 16 vCPUs (AMD EPYC).", "HSE06 levels in VASP, 4 runs (97 to 102 atoms): 169 to 250 s each on 16 vCPUs (AMD EPYC).", "r²SCAN optical spectrum in VASP, 4 runs (97 to 102 atoms): 619 to 1,122 s each on 16 vCPUs (AMD EPYC).", "r²SCAN+rVV10 elastic constants in VASP, with no result, 2 runs: 650 to 735 s each on 16 vCPUs (Intel Xeon)."]}